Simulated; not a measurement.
{"formula": "CrIrCl6", "space_group": "C2", "property": "magnetic ground state among collinear orders", "method": {"name": "r²SCAN+U+rVV10 (U = 1 eV on Cr)", "program": "dft", "known_error": "On oxides and halides with a U in our tests, it told rightly whether a magnet has a net moment or is an antiferromagnet in 158 of 184, missed measured ordered moments by 0.3 μB on average, and gave an order to 10 of 11 that really have none. Its competing phases and elements may have used any of our builds. Put on one zero, their energies agreed within 0.13 meV per atom in nine of ten, but about one magnetic run in fifty ended in another state."}, "notes": ["The moments are spins alone, and a site's is that within a sphere whose radius is about 0.4 of its atom's shortest bond.", "The values with spin–orbit coupling rest on a further run, with no atom moved and the spins started along c. All the others leave it out.", "In our tests on five chlorides and bromides, the gap in r²SCAN with a U was up to 1.5 eV too narrow.", "With spin–orbit coupling a gap in r²SCAN+U+rVV10 is usually too narrow, so it needn't be nearer the real one than the gap without."], "caution": "Some of these results are doubtful; see the notes after them.", "values": {"magnetic_order": "ferromagnetic", "kind_of_order_is_decided_in_this_method": false, "net_moment_μB_per_formula_unit": 3.0, "magnetisation_T": 0.2, "site_moments_μB": {"Cr": 2.75}, "with_spin_orbit": {"sizes_of_spin_moments_μB": {"Cr": 2.75}, "net_spin_moment_μB_per_formula_unit": 3.0}, "without_it_on_the_same_k_points": {"sizes_of_spin_moments_μB": {"Cr": 2.75}, "net_spin_moment_μB_per_formula_unit": 3.0}, "list_of_orders": [{"order": "parallel spins", "energy_meV_per_magnetic_atom": 0}, {"order": "spins opposed in none of the Cr–Cr pairs at 5.96 Å, all at 6.05 Å and all at 7.02 Å", "energy_meV_per_magnetic_atom": 0.2}, {"order": "spins opposed in 2/3 of the Cr–Cr pairs at 5.96 Å, none at 6.05 Å and all at 7.02 Å", "energy_meV_per_magnetic_atom": 0.2}, {"order": "spins opposed in 2/3 of the Cr–Cr pairs at 5.96 Å, all at 6.05 Å and all at 7.02 Å", "energy_meV_per_magnetic_atom": 0.2}]}, "structure": {"cell": {"a": 5.96, "b": 10.318, "c": 6.052, "beta": 108.43}, "sites": [["Cr", "2a", 0, 0, 0], ["Ir", "2a", 0, 0.3332, 0], ["Cl", "4c", 0.2246, 0.1669, 0.2334], ["Cl", "4c", 0.2507, 0.341, 0.7684], ["Cl", "4c", 0.2518, 0.9919, 0.7685]], "relaxed_in": "r²SCAN+U+rVV10 (U = 1 eV on Cr)", "starting_structure": "a calculated one from the Open Quantum Materials Database"}, "ground_state": {"method": "r²SCAN+U+rVV10", "program": "dft", "energy_above_hull_meV_per_atom": 5}, "notes_on_the_results": {"notes": ["By their coarse meshes of k-points, the list's energies can be several meV off.", "The lowest orders that were compared lie within 1 meV per magnetic atom of each other, so in this method the crystal would order only below about 10 K, if at all, unless other pairs of spins couple more strongly.", "The magnetic order is undecided, since the lowest states are too close to rank with confidence. One of them has opposed spins and no net moment, and the values are for another.", "This is the lowest state found from seven collinear starts. The list's distances and energies, per Cr, are from rougher runs with fewer k-points, on the structure relaxed from parallel spins. With the full k-points, and relaxed only where that promised a gain, the best other state lies 0.2 meV per Cr higher. The gap depends on the order: in r²SCAN+U+rVV10 and on the same k-points, another state, with opposed spins and no net moment, has a gap that is 0.11 eV wider. The list leaves out further states, from +0.6 up."]}}